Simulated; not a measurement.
{"step": "cyclo[C(CH3)(SiCl3)CHCHCHCH]* → (MeCp)* + SiCl3*", "abbreviations": {"MeCp": "methylcyclopentadienyl, C6H7"}, "face": "ZrSi₂(021)", "about": "Part of a network of reactions for the thermal atomic layer deposition of ZrSi2 on itself. The slab was cut from the crystal at rev-vdW-DF2's lattice (a = 3.698, b = 14.789, c = 3.674 Å), and is 8.9 Å thick, with its lowest 56% of atoms held and Si outermost. In rev-vdW-DF2 it had the lowest surface energy, by only 2.8%, of 36 endings of 9 low-index faces that aren't polar, each in its smallest cell, at chemical potentials midway between those of the film's equilibria with its two neighbouring solids. In rev-vdW-DF2's tests of this slab with Cl, CO and an adatom, a finer k-mesh than the energies' moved an energy of adsorption by up to 0.02 eV (1.3%), a wider cell (where the site was the same) by 0.03 eV (2.3%), and more held layers by 0.10 eV (7.1%), where the percentages are of those energies' mean size. By rev-vdW-DF2's static energies this ending would take up more Si even at the film's Si-poor limit, so a lone fragment here binds to a face that would probably be partly covered.", "method": "Plane-wave PAW DFT in our DFT code. rev-vdW-DF2 made the structures and vibrations, from starts that learned potentials proposed, and r²SCAN+rVV10, optB88-vdW and RPBE are single points on those structures. optB88-vdW is close kin to rev-vdW-DF2, so their agreement shows little, and RPBE has no dispersion, so it binds large fragments too weakly. A star marks what is adsorbed. Each fragment is alone in its cell on a clean face, where a film that grows is crowded and rough. Energies are electronic, with no zero-point energy unless they say so. The slab is Zr30Si60, with its lowest 50 atoms held, in a cell of 1.53 nm² by 27.5 Å, with a dipole correction. Its k-mesh is 2×2 shifted for structures and 2×2 shifted for energies, which are extrapolated from a Gaussian smearing of 0.2 eV. Each energy had a search for lower electronic states. rev-vdW-DF2's also tested for a magnet, and the other methods have spin only where it found one. Wavenumbers are with the slab held still, so by the reduced mass the stretch of a bond to one of its atoms is too low, by up to about half where that atom is much the lighter. Reactants and products are each at their lowest found, and apart, from runs that aren't among those timed here. For a metal complex that any cycle doses, a whole silane, H2, O2, O3 and N2O, that is only among the forms in which it lands from the gas. Free molecules and solids were relaxed in rev-vdW-DF2 too, in cells and meshes of their own, and each method has one cutoff for them and the slab. Atoms count as bonded within 1.22 times the sum of their covalent radii plus 0.1 Å, and hollows of different stacking aren't told apart.", "search": "The learned potential PET-MAD began 18 scans and 40 guesses with the bonds half made, and refined the lowest, which it also tried at 24 other places. Another learned potential climbed from 32 copies of the lowest tops. DFT tried 4 of the lowest paths, and a lower one may exist. Moves between sites and conformers are taken to be faster than the step. One calculator jumped between all these structures, which is the likely cause of any warning on its trajectory's energy.", "known_errors": ["Against 15 barriers of small molecules on Ru, Rh, Ir and NiAl, derived from measurements (three are those of functionals that match molecular beams, one of them RPBE), the mean absolute error was 0.41 eV (46% of the mean size) in rev-vdW-DF2, 0.50 (55%) in r²SCAN+rVV10, 0.35 (39%) in optB88-vdW and 0.16 (18%) in RPBE. On average rev-vdW-DF2 put the 7 from the gas 0.56 eV (77%) too low, the 5 splittings on the surface 0.29 eV (31%) too low and the 3 recombinations 0.28 eV (22%) too high. In rev-vdW-DF2, 29 differences between them of over 0.2 eV (0.87 on average) were 58% off, and 86% had the right sign. So rev-vdW-DF2 missed our pass mark (0.2 eV and 25%, with differences under 50% off and 85% right in sign). RPBE met it. Trends between faces are barely tested. No measured case had a halogen, a precursor or a large ligand, or was on Mo or a silicide.", "A random 162 steps were searched again on PET-MAD alone, about three times as hard and from another seed. In rev-vdW-DF2 its top was over 0.1 eV lower (about 14% of a typical barrier) in 24, and that much higher in 11. Only 10 of the lower ones were converged saddles that lead to the products, and those were at most 0.5 eV lower.", "As a test of the program alone, VASP made r²SCAN+rVV10 single points on the same structures for 1099 steps of smaller fragments without spin. Its barriers differed from our DFT code's by a mean 0.004 eV (0.6% of their mean size), and by at most 0.03."], "outcome": "The top is a saddle that was converged on DFT's forces, with a negative curvature along its mode. DFT relaxations from its two sides gave the structures before and after it. Those could stop at 0.05 eV/Å, so either may be a shelf and no true minimum.", "top_above_the_reactants_eV": {"rev-vdW-DF2": 1.38, "r²SCAN+rVV10": 1.57, "optB88-vdW": 1.33, "RPBE": 1.16, "range": "0.41 eV, 30% of their mean size (0.24 eV without RPBE)"}, "top_above_the_free_molecule_eV": {"rev-vdW-DF2": 0.26, "r²SCAN+rVV10": 0.33, "optB88-vdW": 0.16, "RPBE": 1.53, "range": "1.37 eV, 240% of their mean size (0.17 eV without RPBE)", "signs": "agree"}, "reaction_energy_eV": {"rev-vdW-DF2": -1.05, "r²SCAN+rVV10": -1.08, "optB88-vdW": -1.04, "RPBE": -0.9, "range": "0.18 eV, 18% of their mean size (0.04 eV without RPBE)", "signs": "agree"}, "rates": {"about": "By transition-state theory, at kT/h over the highest in free energy of the top and the two sides, with no tunnelling, diffusion or count of equivalent paths. Where two fragments meet, a constant is per site, and is to be multiplied by both coverages. The adsorbate's atoms vibrate harmonically on a rigid slab, with imaginary modes and those under 50 cm⁻¹ raised to that, which understates the entropy of what is loosely bound.", "°C": [200, 300, 400], "forward": {"rev-vdW-DF2_zero_point_change_to_the_top_eV": -0.04, "rev-vdW-DF2_prefactor_over_the_top_at_300_°C_per_s": "2.3e+14", "log10_rate_constant_per_s": {"rev-vdW-DF2": [0.0, 2.6, 4.4], "r²SCAN+rVV10": [-2.1, 0.9, 3.0], "optB88-vdW": [0.5, 3.0, 4.8], "RPBE": [2.3, 4.5, 6.0], "range": [4.4, 3.6, 3.0], "range_without_RPBE": [2.6, 2.1, 1.8]}}, "backward": {"rev-vdW-DF2_zero_point_change_to_the_top_eV": -0.04, "rev-vdW-DF2_prefactor_over_the_top_at_300_°C_per_s": "1.3e+13", "log10_rate_constant_per_s": {"rev-vdW-DF2": [-12.4, -7.9, -4.8], "r²SCAN+rVV10": [-14.8, -9.9, -6.4], "optB88-vdW": [-11.7, -7.3, -4.3], "RPBE": [-8.5, -4.7, -2.0], "range": [6.3, 5.2, 4.4], "range_without_RPBE": [3.1, 2.6, 2.1]}}, "from_the_gas": {"about": "Of an ideal gas that is trapped at every collision, and then either leaves or takes this step, on 15 sites a nm².", "collisions_per_site_and_s_at_10_Pa": [5500.0, 5000.0, 4600.0], "log10_chance_per_collision": {"rev-vdW-DF2": [-7.2, -6.6, -6.1], "r²SCAN+rVV10": [-7.9, -7.1, -6.6], "optB88-vdW": [-6.1, -5.7, -5.4], "RPBE": [-20.7, -17.7, -15.6], "range": [14.6, 12.0, 10.2], "range_without_RPBE": [1.8, 1.4, 1.2]}}}, "in_rev-vdW-DF2": {"apart": {"cyclo[C(CH3)(SiCl3)CHCHCHCH]*": "C to 1 Si (×2)", "(MeCp)*": "C to 1 Zr; C to 1 Si", "SiCl3*": "Si to 1 Si; Cl to 1 Zr"}, "along_the_path": {"before": {"eV_against_the_top_on_the_structures_mesh": -1.06, "parting_C5–Si6_Å": 1.92, "bonded": "C to 1 Si; C to 1 Si and 1 Zr; H to 1 Zr"}, "top": {"eV_against_the_top_on_the_structures_mesh": 0.0, "parting_C5–Si6_Å": 3.03, "bonded": "C to 1 Si; C to 1 Zr"}, "after": {"eV_against_the_top_on_the_structures_mesh": -1.15, "parting_C5–Si6_Å": 5.71, "bonded": "Cl to 1 Si and 1 Zr; C to 1 Si; C to 1 Zr"}}, "at_the_top": {"bonds_to_the_slab_Å": {"C10–Si(s)": [1.98], "C12–Zr(s)": [2.73]}, "own_bonds_Å": {"C1–C5": 1.49, "Si6–Cl7": 2.1, "Si6–Cl8": 2.13, "Si6–Cl9": 2.09, "C5–C10": 1.48, "C10–C12": 1.48, "C12–C14": 1.39, "C5–C16": 1.39, "C14–C16": 1.43}, "bader_charge_e": -0.81, "bader_charges_e": {"C1": 0.01, "C5": -0.04, "Si6": 1.93, "Cl7": -0.71, "Cl8": -0.72, "Cl9": -0.7, "C10": -0.55, "C12": -0.2, "C14": -0.07, "C16": -0.03}, "work_function_eV": {"clean": 4.93, "with_it": 5.23}, "d_band_centre_of_the_bonded_atoms_when_clean_eV": 1.31, "moment_of_the_cell_μB": 0.75, "largest_move_of_a_slab_atom_Å": 0.21, "wavenumbers_cm-1": "39i 15 20 23 38 51 62 79 106 115 145 151 158 196 208 259 305 358 368 469 500 552 606 613 688 796 807 862 889 934 957 978 1003 1034 1060 1156 1219 1275 1344 1347 1389 1404 1421 1491 2802 2974 2987 3027 3110 3117 3131", "structure_Å": "C1 0.00 0.00 2.40; H2 0.64 -0.42 3.19; H3 -1.05 -0.18 2.65; H4 0.21 -0.59 1.48; C5 0.29 1.44 2.18; Si6 -1.57 2.22 4.44; Cl7 -1.66 4.32 4.33; Cl8 -3.36 1.56 3.48; Cl9 -1.81 1.72 6.46; C10 -0.57 2.36 1.40; H11 -1.65 2.36 1.63; C12 0.14 3.66 1.42; H13 -0.38 4.61 1.28; C14 1.37 3.47 2.04; H15 2.08 4.26 2.26; C16 1.47 2.11 2.46; H17 2.33 1.68 2.97; Si(s) -0.54 1.99 -0.55; Zr(s) 1.35 4.11 -0.99"}}, "notes": ["cyclo[C(CH3)(SiCl3)CHCHCHCH]* is taken as it lands from the gas, with no full bond from its Si to the slab. A form with one may be much lower, and may be the one in which it lands on another face.", "Whatever has over nine atoms other than H is in a wider cell than the rest. Each energy is taken against its own cell's clean slab.", "Past the top further bonds part, to give (MeCp)* + SiCl2* + Cl*, so the path doesn't end at the equation's products, and any backward rate follows only from detailed balance.", "In RPBE the reactant lies above the free molecule at this structure, so that method's rates here mean little.", "The top's structure and vibrations were found without spin. Its single point has spin, which lowers it by 0.05 eV in rev-vdW-DF2."], "run_times": ["a search for a fragment's poses with the learned potential PET-MAD (107 atoms): 1,268 s on 16 vCPUs (Intel Xeon).", "a search for a step's saddles with the learned potential PET-MAD (107 atoms): 2,832 s on 16 vCPUs (AMD EPYC).", "rev-vdW-DF2 search for a saddle and its ends in our DFT code, with the learned potential PET-MAD choosing the steps, 3 runs (107 atoms): 1,070 to 2,313 s each on 16 vCPUs (Intel Xeon).", "rev-vdW-DF2 relaxation of a slab in our DFT code (90 atoms): 52 s on 16 vCPUs (AMD EPYC).", "rev-vdW-DF2 single point on a slab in our DFT code, with a search for lower electronic states, 3 runs (90 to 107 atoms): 38 to 434 s each on 16 vCPUs (AMD EPYC, Intel Xeon).", "r²SCAN+rVV10 single point on a slab in our DFT code, with a search for lower electronic states, 2 runs (90 to 107 atoms): 129 to 222 s each on 16 vCPUs (AMD EPYC).", "optB88-vdW single point on a slab in our DFT code, with a search for lower electronic states, 2 runs (90 to 107 atoms): 42 to 449 s each on 16 vCPUs (Intel Xeon).", "RPBE single point on a slab in our DFT code, with a search for lower electronic states, 2 runs (90 to 107 atoms): 39 to 410 s each on 16 vCPUs (AMD EPYC, Intel Xeon).", "searches for saddles and their ends with a learned potential, and not DFT (107 atoms): 43 s on one shared H100.", "rev-vdW-DF2 force constants of an adsorbate by finite differences in our DFT code, 3 runs (107 atoms): 956 to 2,268 s each on 16 vCPUs (Intel Xeon)."]}